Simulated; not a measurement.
{"title": "Selective deposition: the packing of a layer of SiMe₂(tBu)(NMe₂) [(tert-butyl)(dimethylamino)dimethylsilane] on methylated amorphous SiO₂ (a model of SiOCH), with 2.8 Si–CH₃ and 1.4 OH per nm²", "series": [{"series": "Selective deposition: a layer of SiMe₂(tBu)(NMe₂) [(tert-butyl)(dimethylamino)dimethylsilane] on each surface", "what_changes": "the surface"}, {"series": "Selective deposition: a layer of each inhibitor on methylated amorphous SiO₂ (a model of SiOCH), with 2.8 Si–CH₃ and 1.4 OH per nm²", "what_changes": "the inhibitor"}], "layer": "a layer of SiC₆H₁₅ from SiMe₂(tBu)(NMe₂), held by Si–O bonds, in place of some of the face's H", "equation": "SiMe₂(tBu)(NMe₂) + H* → SiC₆H₁₅* + C₂H₇N", "notation": "A star marks what is bound to the surface.", "method": {"slab": "The slab was cut from a glass that the learned potential PET-MAD-S 1.6 quenched from the melt, and that r²SCAN+rVV10 relaxed to zero stress. Its lower part is held, and the cut bonds there are capped with H or OH. That potential chose which silanols to condense, and CH₃ then took the place of four of the six OH that were left. One OH lies in the open, and the other is sheltered, on a Si that also bears a CH₃. r²SCAN+rVV10 relaxed that, and found none of a learned potential's annealed forms lower. For this record DFT relaxed all but the 34 held atoms of the slab's 109 (Si₂₉C₄H₂₀O₅₆), in a periodic cell of 12.05 by 12.04 Å at 91° (1.45 nm²) that is 30 Å high.", "dft": "Plane-wave PAW DFT, with a cutoff of 540 eV (around which the plane waves fade out), the Γ point alone, Gaussian smearing of 0.01 eV and a dipole correction. Each gas is one molecule in a box, at the same cutoff. Structures were converged on r²SCAN+rVV10's own forces, nearly always to 0.04 eV/Å, and to 0.1 unless a doubt says otherwise, by our optimiser, in which a learned potential only chooses the next point. Each energy is then a single point with a search for lower electronic states, magnetic ones included. The values in HSE06-D3(BJ), optB88-vdW, rev-vdW-DF2 and ωB97M-V are such single points on r²SCAN+rVV10's structures, and not those methods' own minima or saddles.", "form": "Its form is the product of a first reaction on the clean face: exchange of its NMe₂ with the face's O–H.", "search": "Molecules were added one at a time, from 188 starts in all, which the potential PET-MAD (PET-MAD-S 1.6, learned from r²SCAN without spin), with D3(BJ) added, relaxed and ranked. In that search each took the lowest site that was left, and the earlier ones kept theirs, though DFT may have preferred other sites at each coverage. The best were also annealed from 450 K with a second learned potential. At each listed coverage DFT took a few steps from the best few of each search, and relaxed the lowest. A lower packing may exist."}, "known_errors": ["This method's transition states missed our check against measurements: r²SCAN+rVV10 put 18 of 19, mostly of small molecules on silicon and metals, lower against the gas than experiments do, and was off by 0.38 eV on average (76% of their mean size, or 3.7 decades in a rate at 250 °C), and rev-vdW-DF2 by 0.30 eV (59%). A second check judged r²SCAN+rVV10's mean errors by pass marks that we fixed beforehand. Its measurements are mostly of small molecules, and its desorptions mostly of weakly bound ones, near 200 K. The 55 free-energy barriers to desorption from metals were 22% off, mostly too high, which passes, but is no better than guessing one value for all (rev-vdW-DF2 was 30% off, mostly too low, and misses). Without Au and Ag r²SCAN+rVV10's error is 32%, which would miss. The 31 on bare oxides and graphite were 18% off, which passes (rev-vdW-DF2 was 29% off, and misses). The 20 prefactors of desorption were 1.5 decades off, mostly too high, which only just passes, but is no better than guessing one value for all. The 16 free-energy barriers to a first reaction on metals were 26% off, mostly too low, which misses (rev-vdW-DF2 was 26% off, mostly too low, and misses). The 14 free-energy barriers to a layer's decomposition on metals were 51% off, mostly too high, which misses, and is no better than guessing one value for all (rev-vdW-DF2 was 50% off, and misses). The worst was four times too high, in a perfect layer that left its fragments no free site, and 3 more layers gave no value. The 10 chances that a precursor reacts at a collision were 4.2 decades off, too high in 8, which misses, and is no better than guessing one value for all (rev-vdW-DF2 was 4.0 decades off, too high in 8, and misses). About half of those references are our estimates from the dose that saturates a face, whereas the calculation is for its best site. The 12 chances that H₂ or CH₄ reacts at a collision with a metal were 1.6 decades off, too high in 12, which passes (rev-vdW-DF2 was 1.0 decades off, too high in 10, and passes). The 43 full layers' densities were 27% off, which misses. On metals the outcome was right for 42 of 43 molecules that react on heating, and 18 of 27 that leave whole, which misses. Another 5 of its slowest cases hadn't ended. No rate was checked for a precursor of Mo, Ru or Hf, on a native oxide, or for any precursor on a layer.", "Of 30 random early layers that were searched again, twice as hard and from another seed, 28 (nine on conductors) were compared in r²SCAN+rVV10, as the other two had since been given another form. The full layer's count changed in 10 (36%), by one molecule in seven and by two in three, so its density is rough. At the same coverage the mean energy of adding moved by 0.05 eV on average (4% of its mean size), either way. The first molecule's moved by over 0.1 eV in five, and by 0.69 eV (32%) at most.", "This is one patch of 1.5 nm² of one glass, whose sites differ from each other and from other patches'. It has strained small rings, and hollows about 5 Å deep. Its methyls are all on top, where a real low-k film also has them inside, and often pores.", "Every molecule takes one form, that of the first on the clean face, and counts only if it lies about as close to the face as that. Later reactions, such as further bonds to the face or cross-links, are left out, as are the barriers to adding each molecule. The cell holds a whole number of molecules, so the density comes in steps of 0.69 per nm². A real layer has disorder and gaps that so small a cell can't show.", "Energies are electronic ones, extrapolated to no smearing, with no zero-point, thermal or entropy terms and no spin–orbit coupling. They hold for this slab and coverage, and the slab's size wasn't varied for this case.", "These are calculated steps on ideal slabs, and no forecast of whether or where a film grows, even where the methods agree. A rule that we built on such steps called 22 of 50 published cases of selective deposition rightly (44%), where always saying “no selectivity” gets 25.", "The SiOCH slab may not be in its lowest form. "], "doubts": ["Some of these results are doubtful; see the notes after them."], "coverages": {"about": "An energy of adding is the equation's, for each molecule that was added since the row before, and is negative where that is favourable. Heights are those of each molecule's top atom above the clean face's four highest heavy atoms. The hidden share and the widest opening (a circle's diameter) are of the molecules' van der Waals spheres, seen from straight above. The spacing is the mean distance to the nearest molecule's foot. Charges are Bader's, for each molecule's largest fragment. All but the energies are r²SCAN+rVV10's.", "in_order": [{"molecules": 0, "per_nm2": 0.0, "protons_on_the_face": {"O–H": 2}, "dipole_e_Å": -0.13, "levels_from_the_vacuum_eV": {"highest_filled": -7.73, "lowest_empty": -1.43}}, {"molecules": 1, "per_nm2": 0.7, "is": "the full layer", "energy_of_adding_eV": {"r²SCAN+rVV10": -1.1, "rev-vdW-DF2": -1.02, "optB88-vdW": -1.21, "HSE06-D3(BJ)": -1.2, "ωB97M-V": -1.14}, "bonds_to_the_face": {"Si–O": {"for_each_molecule": 1.0, "mean_Å": 1.65}}, "heights_Å": [4.2], "spacing_Å": 12.0, "hidden_share": 0.3, "widest_opening_Å": 9.1, "charge_e": 0.87, "protons_on_the_face": {"O–H": 1}, "dipole_e_Å": 0.02, "levels_from_the_vacuum_eV": {"highest_filled": -6.31, "lowest_empty": -1.22}}, {"molecules": 2, "per_nm2": 1.4, "is": "one more than the full layer", "bonds_to_the_face": {"Si–O": {"for_each_molecule": 1.0, "mean_Å": 1.65}}, "heights_Å": [3.6, 4.1], "spacing_Å": 7.4, "hidden_share": 0.59, "widest_opening_Å": 5.0, "charge_e": 0.86, "dipole_e_Å": 0.19, "levels_from_the_vacuum_eV": {"highest_filled": -6.22, "lowest_empty": -1.04}}]}, "full_layer": {"criterion": "By our own criterion the layer is full once further molecules would each gain over 0.6 eV less than the first, on average. That includes 0.1 eV, as its first molecule lies deeper than in the separate calculation on the clean face. The rest is the least limit that we use.", "molecules": 1, "per_nm2": 0.7, "count_by_each_method_among_the_listed_coverages": {"r²SCAN+rVV10": 1, "rev-vdW-DF2": 1, "optB88-vdW": 1, "HSE06-D3(BJ)": 1, "ωB97M-V": 1}}, "values": [{"quantity": "the energy of adding the first molecule", "eV": {"r²SCAN+rVV10": -1.1, "rev-vdW-DF2": -1.02, "optB88-vdW": -1.21, "HSE06-D3(BJ)": -1.2, "ωB97M-V": -1.14}, "agreement": "The slab's 5 methods with dispersion agree on the sign, and span 0.19 eV, or 17% of r²SCAN+rVV10's value."}], "structure": {"about": "The full layer as r²SCAN+rVV10 relaxed it, in Å, without the hydrogens on carbon. The vacuum lies along +z.", "cell_in_the_plane": [[12.05, 0.0], [-0.18, 12.04]], "molecules": ["Si 11.78 0.59 17.34; C 11.67 2.21 18.27; C 13.56 0.06 17.19; C 9.25 -0.26 18.21; C 10.71 -0.73 18.16; C 11.20 -0.99 19.59; C 10.80 -2.04 17.36"], "atoms_of_the_face_that_they_are_bonded_to": "O 11.22 0.87 15.81"}, "notes_on_the_results": {"doubts": ["The layer that we call full hides 30% of the face, not counting the face's own groups, and has an opening 9.1 Å wide. One more molecule can be added, and only our criterion on its energy stops the layer there."]}, "run_times": ["search for a layer's packing with the learned potential PET-MAD and D3(BJ), 2 runs (131 to 153 atoms): 424 s each on 32 vCPUs (Intel Xeon).", "r²SCAN+rVV10 relaxation, with the learned potential PET-MAD choosing the steps, 2 runs (109 atoms): 17 to 267 s each on 16 vCPUs (AMD EPYC, Intel Xeon).", "r²SCAN+rVV10 single point, with a search for lower electronic states, 4 runs (109 to 151 atoms): 57 to 155 s each on 16 vCPUs (AMD EPYC, Intel Xeon).", "anneals by molecular dynamics, and relaxations with a learned potential, and not DFT, 2 runs (130 to 151 atoms): 121 to 128 s each on one shared H100.", "r²SCAN+rVV10 start of a relaxation, with the learned potential PET-MAD choosing the steps, 10 runs (130 to 151 atoms): 43 to 150 s each on 16 vCPUs (AMD EPYC, Intel Xeon).", "r²SCAN+rVV10 relaxation of a molecule in the DFT code, with the learned potential PET-MAD choosing the steps, 2 runs (10 to 31 atoms): 28 to 142 s each on 8 vCPUs (AMD EPYC, Intel Xeon).", "r²SCAN+rVV10 single point of a molecule in the DFT code, with a search for lower electronic states, 2 runs (10 to 31 atoms): 30 to 68 s each on 8 vCPUs (AMD EPYC, Intel Xeon).", "rev-vdW-DF2 single point, with a search for lower electronic states, 4 runs (109 to 151 atoms): 33 to 89 s each on 16 vCPUs (AMD EPYC, Intel Xeon).", "optB88-vdW single point, with a search for lower electronic states, 4 runs (109 to 151 atoms): 44 to 106 s each on 16 vCPUs (AMD EPYC, Intel Xeon).", "HSE06-D3(BJ) single point, with a search for lower electronic states (109 atoms): 12 s on one H200.", "ωB97M-V single point, with a search for lower electronic states (109 atoms): 24 s on one H200.", "HSE06-D3(BJ) single point, with a search for lower electronic states, 3 runs (109 to 151 atoms): 145 to 244 s each on 16 vCPUs (AMD EPYC, Intel Xeon).", "ωB97M-V single point, with a search for lower electronic states, 3 runs (109 to 151 atoms): 531 to 977 s each on 16 vCPUs (AMD EPYC, Intel Xeon).", "rev-vdW-DF2 single point of a molecule in the DFT code, with a search for lower electronic states, 2 runs (10 to 31 atoms): 38 to 48 s each on 8 vCPUs (AMD EPYC, Intel Xeon).", "optB88-vdW single point of a molecule in the DFT code, with a search for lower electronic states, 2 runs (10 to 31 atoms): 38 to 51 s each on 8 vCPUs (AMD EPYC, Intel Xeon).", "HSE06-D3(BJ) single point of a molecule in the DFT code, with a search for lower electronic states (31 atoms): 68 s on 16 vCPUs (Intel Xeon).", "ωB97M-V single point of a molecule in the DFT code, with a search for lower electronic states (31 atoms): 66 s on 16 vCPUs (AMD EPYC).", "HSE06-D3(BJ) single point of a molecule in the DFT code, with a search for lower electronic states (10 atoms): 43 s on 8 vCPUs (Intel Xeon).", "ωB97M-V single point of a molecule in the DFT code, with a search for lower electronic states (10 atoms): 92 s on 8 vCPUs (Intel Xeon)."]}